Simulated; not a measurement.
{"case": "Fe in place of Al, Ga or In at the interface of In₀.₅Al₀.₅As on In₀.₅Ga₀.₅As(001)", "method": "The results below are calculated by density functional theory, and not measured. Each follows the name of its functional. The learned potential PET-MAD relaxed 141 starting structures. From its lowest and displacements of the best, r²SCAN in our DFT code (PAW, 500 eV, Gaussian smearing of 0.1 eV) relaxed 23 to 0.02 eV/Å on a shifted 3×3 k-mesh, and gave the listed sites' values on 7×7. The cell keeps the clean superlattice's size. HSE06, also in our DFT code, ran on the whole cell at r²SCAN's structures. Its value is its difference from r²SCAN on 2×2, added to r²SCAN's. Taking that on 2×2 with another shift instead moves the energies and shifts that are given by up to 0.01 eV. Band edges are the bulk crystal's in the same functional, placed in the cell by the potential at its atoms. A site has spin only where a moment is given, but HSE06 also allows it on the others that have no wide gap. Nothing has spin–orbit coupling.", "check_against_measurements": "Eight partition energies, of B, P and As between Si or Ge and SiGe and of Be and Zn at junctions on GaAs and InP, were compared with values worked out from measured concentrations, after scaling to the measured alloy where that differed. r²SCAN had the preferred side right in all eight and missed them by 0.05 eV (root mean square), and HSE06 by 0.07 eV, against 0.12 eV for guessing no preference. Arsenic was tested only against Ge, and the values on Si are means over two ordered alloys, of which that with 25% Ge gave P no preference. No measurement tested the segregation energies to the interface itself, the shifts, the offsets, any interstitial, any other dopant or host, or any other sort of junction.", "numerical_checks": "In 13 cases at such junctions, r²SCAN single points in VASP came within 0.02 eV of our DFT code's for one segregation energy each and any shift, and a finer k-mesh moved those by up to 0.02 eV. A longer search found no lower site for that energy. In eight more, with Li, Na, Cu, Br, Tl, Pb, Sc and Cd, r²SCAN in VASP came within 0.03 eV.", "limits": "This is one ordered interface at 0 K, with one dopant atom in each cell. It has no steps, dislocations, vacancies, clusters or second phases, which can dominate a real sample, and nothing tests whether so much of the dopant would dissolve.", "interface": "Calculated figures here are r²SCAN's, unless another method is named. The cell is a coherent (001) superlattice of 29 Å of In₀.₅Ga₀.₅As and 29 Å of In₀.₅Al₀.₅As, in the zinc-blende structure, at r²SCAN's lattice constant of In₀.₅Ga₀.₅As (a = 5.890 Å). The In₀.₅Al₀.₅As is stretched by 0.1% in the plane. The In₀.₅Ga₀.₅As is an ordered stand-in for the random alloy, in which every As has two In and two Ga neighbours. Its cations have the CuAu order, along an axis in the interface's plane. The In₀.₅Al₀.₅As is an ordered stand-in for the random alloy, in which every As has two In and two Al neighbours. Its cations have the CuAu order, along an axis in the interface's plane. The two crystals share a plane of As at each interface, which is counted with the crystal below it. The atoms and the period were relaxed in r²SCAN from the ideal lattice's sites. No intermixed or stepped interface was tried, and there are no dislocations.", "definitions": "The segregation energy is that of the cell with Fe on the lowest site found at the interface, less that with it on the lowest found in one side's interior, both in place of Al, Ga or In. It is negative where the dopant prefers the interface, which reaches from about 4.6 Å under the boundary to 3.7 Å over it. The boundary is the height at which In₀.₅Ga₀.₅As, below, meets In₀.₅Al₀.₅As. The energies in sites count from that lowest site at the interface. Every cell is neutral and has one dopant, so in an interior too the dopants form a sheet. Its carriers can pass to the other side, 1 to 2 nm away, so that reference isn't a bulk crystal's at a set Fermi level. The shift is the rise that the dopant gives to the bands of In₀.₅Al₀.₅As against those of In₀.₅Ga₀.₅As, from the electrostatic potential at each side's deep atoms, followed along its slope to the boundary. Only one of the cell's two interfaces is doped. An offset is the edge of In₀.₅Al₀.₅As less that of In₀.₅Ga₀.₅As. Sites that replace different atoms are compared at the chemical potentials that the crystals InAs, GaAs and AlAs set. It wasn't tried in place of As or as an interstitial, where it may lie lower.", "warnings": ["There is no value at a lower density, so how far the results are from a lone dopant's is untested."], "dopant_density_in_1e14_per_cm2": 1.44, "segregation_energy_eV": {"from the interior of In₀.₅Ga₀.₅As": {"r2SCAN": 0.01, "HSE06": 0.01}, "from the interior of In₀.₅Al₀.₅As": {"r2SCAN": -0.07, "HSE06": -0.05}}, "band_offset_shift_eV": {"r2SCAN": -0.01, "HSE06": 0.0}, "lowest_site_at_the_interface": {"relaxed_in": "r2SCAN", "place": "the fourth atomic layer of In₀.₅Ga₀.₅As", "sort": "in place of Ga", "height_over_the_boundary_A": -4.4, "neighbours": "4 As at 2.45 Å", "replaces_atom": 67, "moment_muB": {"r2SCAN": 5.0}}, "partition_energy_eV": {"inside In₀.₅Al₀.₅As less inside In₀.₅Ga₀.₅As": {"r2SCAN": 0.08, "HSE06": 0.05}}, "band_offsets_eV": {"r2SCAN": {"clean": {"valence": -0.21, "conduction": 0.67}, "doped": {"valence": -0.22, "conduction": 0.66}}, "HSE06": {"clean": {"valence": -0.21, "conduction": 0.61}, "doped": {"valence": -0.21, "conduction": 0.61}}}, "sites": [{"relaxed_in": "r2SCAN", "place": "the interior of In₀.₅Ga₀.₅As", "sort": "in place of Ga", "height_over_the_boundary_A": -16.2, "neighbours": "4 As at 2.45 Å", "replaces_atom": 35, "moment_muB": {"r2SCAN": 5.0}, "counts_as_the_interface": false, "energy_eV": {"r2SCAN": -0.01, "HSE06": -0.01}}, {"relaxed_in": "r2SCAN", "place": "the interior of In₀.₅Ga₀.₅As", "sort": "in place of In", "height_over_the_boundary_A": -16.2, "neighbours": "4 As at 2.45 Å", "replaces_atom": 33, "moment_muB": {"r2SCAN": 5.0}, "counts_as_the_interface": false, "energy_eV": {"r2SCAN": 0.05}}, {"relaxed_in": "r2SCAN", "place": "the eighth atomic layer of In₀.₅Ga₀.₅As", "sort": "in place of Ga", "height_over_the_boundary_A": -10.3, "neighbours": "4 As at 2.45 Å", "replaces_atom": 51, "moment_muB": {"r2SCAN": 5.0}, "counts_as_the_interface": false, "energy_eV": {"r2SCAN": -0.01}}, {"relaxed_in": "r2SCAN", "place": "the fourth atomic layer of In₀.₅Ga₀.₅As", "sort": "in place of Ga", "height_over_the_boundary_A": -4.4, "neighbours": "4 As at 2.45 Å", "replaces_atom": 67, "moment_muB": {"r2SCAN": 5.0}, "counts_as_the_interface": true, "energy_eV": {"r2SCAN": 0.0, "HSE06": 0.0}, "band_offset_shift_eV": {"r2SCAN": -0.01, "HSE06": 0.0}}, {"relaxed_in": "r2SCAN", "place": "the fourth atomic layer of In₀.₅Ga₀.₅As", "sort": "in place of In", "height_over_the_boundary_A": -4.4, "neighbours": "4 As at 2.45 to 2.46 Å", "replaces_atom": 65, "moment_muB": {"r2SCAN": 5.0}, "counts_as_the_interface": true, "energy_eV": {"r2SCAN": 0.05}, "band_offset_shift_eV": {"r2SCAN": 0.0}}, {"relaxed_in": "r2SCAN", "place": "the second atomic layer of In₀.₅Ga₀.₅As", "sort": "in place of Ga", "height_over_the_boundary_A": -1.5, "neighbours": "4 As at 2.45 Å", "replaces_atom": 75, "moment_muB": {"r2SCAN": 5.0}, "counts_as_the_interface": true, "energy_eV": {"r2SCAN": 0.01, "HSE06": 0.0}, "band_offset_shift_eV": {"r2SCAN": 0.02, "HSE06": 0.01}}, {"relaxed_in": "r2SCAN", "place": "the first atomic layer of In₀.₅Al₀.₅As", "sort": "in place of Al", "height_over_the_boundary_A": 1.5, "neighbours": "4 As at 2.45 Å", "replaces_atom": 83, "moment_muB": {"r2SCAN": 5.0}, "counts_as_the_interface": true, "energy_eV": {"r2SCAN": 0.04}, "band_offset_shift_eV": {"r2SCAN": 0.03}}, {"relaxed_in": "r2SCAN", "place": "the interior of In₀.₅Al₀.₅As", "sort": "in place of In", "height_over_the_boundary_A": 13.2, "neighbours": "4 As at 2.46 Å", "replaces_atom": 113, "moment_muB": {"r2SCAN": 5.0}, "counts_as_the_interface": false, "energy_eV": {"r2SCAN": 0.12}}, {"relaxed_in": "r2SCAN", "place": "the interior of In₀.₅Al₀.₅As", "sort": "in place of Al", "height_over_the_boundary_A": 13.2, "neighbours": "4 As at 2.45 Å", "replaces_atom": 115, "moment_muB": {"r2SCAN": 5.0}, "counts_as_the_interface": false, "energy_eV": {"r2SCAN": 0.07, "HSE06": 0.05}}], "change_in_an_electrons_potential_energy": {"about": "In r²SCAN, with the dopant on that lowest site: the median over the other atoms in slices of 4 Å, against the deep atoms of In₀.₅Ga₀.₅As.", "height_over_the_boundary_A": [-26, -22, -18, -14, -10, -6, -2, 1, 6, 10, 14, 18, 22, 26, 29], "eV": [0.0, 0.0, 0.0, 0.0, 0.0, 0.03, 0.04, 0.01, 0.0, 0.0, 0.0, 0.0, 0.0, 0.0, 0.0]}, "structures": {"about": "Cartesian positions in Å, both relaxed in r²SCAN. The doped one has the lowest site at the interface, and began from PET-MAD's relaxed structure. Atoms count from 1.", "cell": [[8.3297, 0.0, 0.0], [0.0, 8.3297, 0.0], [0.0, 0.0, 58.8056]], "boundary_z": 28.64, "clean": ["In -0.001 0.000 0.704", "In 4.164 4.165 0.704", "Ga 4.164 0.000 0.711", "Ga -0.001 4.165 0.711", "As 2.163 -0.084 2.178", "As 6.328 4.081 2.178", "As 6.165 0.085 2.178", "As 2.000 4.249 2.178", "In 2.082 2.082 3.646", "In 6.247 6.247 3.646", "Ga 2.082 6.247 3.648", "Ga 6.247 2.082 3.648", "As 4.247 1.999 5.118", "As 0.082 6.164 5.118", "As 4.082 6.330 5.118", "As -0.083 2.166 5.118", "In -0.001 0.000 6.588", "In 4.164 4.165 6.588", "Ga 4.164 0.000 6.588", "Ga -0.001 4.165 6.588", "As 2.165 -0.083 8.059", "As 6.330 4.082 8.059", "As 6.164 0.083 8.059", "As 1.999 4.248 8.059", "In 2.082 2.082 9.529", "In 6.247 6.247 9.529", "Ga 2.082 6.247 9.529", "Ga 6.247 2.082 9.529", "As 4.247 1.999 11.000", "As 0.082 6.164 11.000", "As 4.081 6.330 11.000", "As -0.084 2.165 11.000", "In 0.000 0.000 12.470", "In 4.164 4.165 12.470", "Ga 4.164 0.000 12.470", "Ga -0.001 4.165 12.470", "As 2.165 -0.083 13.941", "As 6.330 4.082 13.941", "As 6.164 0.083 13.941", "As 1.999 4.248 13.941", "In 2.082 2.082 15.411", "In 6.247 6.247 15.411", "Ga 2.082 6.247 15.411", "Ga 6.247 2.082 15.411", "As 4.247 1.999 16.882", "As 0.082 6.164 16.882", "As 4.081 6.330 16.882", "As -0.084 2.165 16.882", "In -0.001 0.000 18.353", "In 4.164 4.165 18.353", "Ga 4.164 0.000 18.352", "Ga -0.001 4.165 18.352", "As 2.165 -0.083 19.823", "As 6.330 4.082 19.823", "As 6.164 0.083 19.823", "As 1.999 4.248 19.823", "In 2.082 2.083 21.294", "In 6.247 6.247 21.294", "Ga 2.082 6.247 21.293", "Ga 6.247 2.082 21.293", "As 4.248 2.000 22.764", "As 0.083 6.165 22.764", "As 4.081 6.330 22.764", "As -0.084 2.165 22.764", "In -0.001 0.000 24.235", "In 4.164 4.165 24.235", "Ga 4.164 0.000 24.233", "Ga -0.001 4.165 24.233", "As 2.166 -0.081 25.704", "As 6.331 4.083 25.704", "As 6.162 0.082 25.704", "As 1.997 4.246 25.704", "In 2.082 2.083 27.178", "In 6.247 6.247 27.178", "Ga 2.082 6.247 27.171", "Ga 6.247 2.082 27.170", "As 4.251 1.997 28.646", "As 0.086 6.162 28.646", "As 4.077 6.333 28.646", "As -0.088 2.168 28.646", "In -0.001 0.000 30.116", "In 4.164 4.165 30.116", "Al 4.164 0.000 30.113", "Al -0.001 4.165 30.113", "As 2.172 -0.088 31.584", "As 6.337 4.077 31.584", "As 6.156 0.088 31.584", "As 1.992 4.253 31.585", "In 2.082 2.082 33.056", "In 6.247 6.247 33.056", "Al 2.082 6.247 33.054", "Al 6.247 2.082 33.054", "As 4.254 1.994 34.525", "As 0.089 6.158 34.525", "As 4.074 6.337 34.525", "As -0.091 2.172 34.525", "In -0.001 0.000 35.995", "In 4.164 4.165 35.995", "Al 4.164 0.000 35.994", "Al -0.001 4.165 35.994", "As 2.171 -0.089 37.464", "As 6.336 4.076 37.464", "As 6.157 0.089 37.465", "As 1.992 4.254 37.465", "In 2.082 2.083 38.934", "In 6.247 6.247 38.934", "Al 2.082 6.248 38.934", "Al 6.247 2.083 38.934", "As 4.254 1.994 40.404", "As 0.089 6.158 40.404", "As 4.075 6.337 40.404", "As -0.090 2.172 40.404", "In -0.001 0.000 41.874", "In 4.164 4.165 41.874", "Al 4.164 0.000 41.874", "Al -0.001 4.165 41.874", "As 2.171 -0.089 43.344", "As 6.336 4.076 43.344", "As 6.157 0.090 43.344", "As 1.993 4.254 43.344", "In 2.082 2.083 44.813", "In 6.247 6.248 44.813", "Al 2.082 6.248 44.814", "Al 6.247 2.083 44.814", "As 4.253 1.993 46.283", "As 0.089 6.158 46.283", "As 4.075 6.337 46.283", "As -0.090 2.172 46.283", "In -0.001 0.000 47.753", "In 4.164 4.165 47.753", "Al 4.164 0.000 47.753", "Al -0.001 4.165 47.753", "As 2.171 -0.089 49.223", "As 6.336 4.076 49.223", "As 6.158 0.090 49.223", "As 1.993 4.255 49.223", "In 2.082 2.083 50.692", "In 6.247 6.248 50.692", "Al 2.082 6.248 50.693", "Al 6.247 2.083 50.693", "As 4.253 1.993 52.163", "As 0.088 6.158 52.163", "As 4.075 6.337 52.163", "As -0.090 2.172 52.163", "In -0.001 0.000 53.631", "In 4.164 4.165 53.631", "Al 4.164 0.000 53.634", "Al -0.001 4.165 53.634", "As 2.170 -0.090 55.103", "As 6.334 4.075 55.103", "As 6.159 0.090 55.103", "As 1.994 4.255 55.103", "In 2.082 2.083 56.571", "In 6.247 6.248 56.571", "Al 2.082 6.248 56.575", "Al 6.247 2.083 56.575", "As 4.250 1.996 58.042", "As 0.085 6.160 58.042", "As 4.079 6.334 58.042", "As -0.086 2.170 58.042"], "doped": ["In 0.015 0.004 0.711", "In 4.179 4.169 0.711", "Ga 4.180 0.004 0.718", "Ga 0.015 4.169 0.718", "As 2.179 -0.080 2.184", "As 6.343 4.085 2.184", "As 6.180 0.089 2.185", "As 2.015 4.254 2.185", "In 2.096 2.087 3.653", "In 6.261 6.252 3.653", "Ga 2.097 6.252 3.655", "Ga 6.262 2.087 3.655", "As 4.262 2.005 5.124", "As 0.097 6.169 5.125", "As 4.096 6.336 5.125", "As -0.069 2.171 5.125", "In 0.014 0.005 6.595", "In 4.178 4.170 6.595", "Ga 4.179 0.006 6.595", "Ga 0.014 4.170 6.595", "As 2.179 -0.077 8.065", "As 6.344 4.088 8.066", "As 6.178 0.089 8.066", "As 2.013 4.254 8.066", "In 2.096 2.089 9.536", "In 6.260 6.254 9.536", "Ga 2.096 6.254 9.536", "Ga 6.261 2.089 9.536", "As 4.262 2.007 11.007", "As 0.096 6.172 11.007", "As 4.095 6.338 11.007", "As -0.070 2.173 11.007", "In 0.013 0.007 12.478", "In 4.178 4.172 12.477", "Ga 4.178 0.008 12.478", "Ga 0.013 4.173 12.477", "As 2.179 -0.074 13.949", "As 6.344 4.090 13.948", "As 6.177 0.090 13.949", "As 2.012 4.256 13.948", "In 2.094 2.092 15.420", "In 6.261 6.254 15.420", "Ga 2.097 6.255 15.418", "Ga 6.258 2.091 15.418", "As 4.260 2.008 16.890", "As 0.099 6.174 16.890", "As 4.096 6.338 16.890", "As -0.073 2.174 16.889", "In 0.012 0.009 18.363", "In 4.177 4.173 18.362", "Ga 4.177 0.009 18.361", "Ga 0.012 4.173 18.359", "As 2.179 -0.075 19.831", "As 6.345 4.098 19.830", "As 6.175 0.092 19.831", "As 2.009 4.249 19.830", "In 2.113 2.087 21.311", "In 6.242 6.260 21.312", "Ga 2.085 6.249 21.296", "Ga 6.269 2.098 21.296", "As 4.287 1.974 22.779", "As 0.087 6.179 22.774", "As 4.067 6.373 22.779", "As -0.062 2.168 22.773", "In 0.011 0.009 24.263", "In 4.177 4.173 24.214", "Fe 4.177 0.008 24.237", "Ga 0.012 4.173 24.235", "As 2.213 -0.100 25.695", "As 6.339 4.101 25.700", "As 6.141 0.116 25.696", "As 2.015 4.245 25.700", "In 2.100 2.073 27.166", "In 6.255 6.273 27.167", "Ga 2.088 6.246 27.173", "Ga 6.267 2.101 27.173", "As 4.266 2.004 28.644", "As 0.092 6.168 28.645", "As 4.088 6.341 28.644", "As -0.067 2.178 28.645", "In 0.013 0.008 30.113", "In 4.178 4.173 30.113", "Al 4.178 0.008 30.111", "Al 0.013 4.173 30.113", "As 2.185 -0.079 31.584", "As 6.349 4.082 31.584", "As 6.171 0.094 31.583", "As 2.006 4.263 31.584", "In 2.095 2.091 33.055", "In 6.262 6.254 33.055", "Al 2.096 6.257 33.054", "Al 6.261 2.087 33.054", "As 4.268 2.000 34.525", "As 0.104 6.165 34.526", "As 4.090 6.343 34.525", "As -0.076 2.178 34.526", "In 0.015 0.007 35.996", "In 4.180 4.172 35.996", "Al 4.179 0.007 35.995", "Al 0.014 4.171 35.996", "As 2.186 -0.083 37.466", "As 6.351 4.082 37.467", "As 6.172 0.095 37.466", "As 2.008 4.260 37.466", "In 2.098 2.088 38.937", "In 6.262 6.253 38.937", "Al 2.097 6.253 38.937", "Al 6.262 2.088 38.937", "As 4.269 1.998 40.407", "As 0.104 6.163 40.407", "As 4.091 6.341 40.407", "As -0.074 2.177 40.407", "In 0.016 0.005 41.877", "In 4.181 4.170 41.877", "Al 4.180 0.005 41.877", "Al 0.015 4.170 41.877", "As 2.187 -0.085 43.348", "As 6.352 4.080 43.348", "As 6.174 0.093 43.348", "As 2.009 4.258 43.348", "In 2.098 2.087 44.818", "In 6.263 6.251 44.818", "Al 2.098 6.251 44.818", "Al 6.263 2.086 44.818", "As 4.270 1.997 46.288", "As 0.105 6.162 46.288", "As 4.091 6.340 46.288", "As -0.074 2.175 46.288", "In 0.016 0.004 47.758", "In 4.181 4.168 47.758", "Al 4.180 0.003 47.758", "Al 0.016 4.168 47.758", "As 2.187 -0.086 49.229", "As 6.352 4.079 49.228", "As 6.174 0.092 49.228", "As 2.009 4.257 49.228", "In 2.098 2.086 50.698", "In 6.263 6.250 50.698", "Al 2.098 6.250 50.699", "Al 6.263 2.086 50.699", "As 4.269 1.996 52.169", "As 0.105 6.161 52.169", "As 4.091 6.340 52.169", "As -0.074 2.175 52.169", "In 0.015 0.003 53.637", "In 4.180 4.168 53.638", "Al 4.180 0.003 53.640", "Al 0.015 4.168 53.640", "As 2.185 -0.087 55.109", "As 6.350 4.078 55.109", "As 6.175 0.093 55.109", "As 2.010 4.258 55.109", "In 2.097 2.086 56.578", "In 6.262 6.251 56.578", "Al 2.097 6.251 56.581", "Al 6.262 2.086 56.581", "As 4.265 1.999 58.048", "As 0.100 6.164 58.048", "As 4.094 6.338 58.048", "As -0.071 2.173 58.048"]}, "run_times": ["r²SCAN relaxation in our DFT code (160 atoms): 386 s on 16 vCPUs (AMD EPYC).", "search of the dopant's sites with the learned potential PET-MAD (160 atoms): 301 s on 16 vCPUs (AMD EPYC).", "r²SCAN relaxation in our DFT code, 23 runs (160 atoms): 484 to 1,362 s each on 32 vCPUs (AMD EPYC, Intel Xeon).", "r²SCAN single point in our DFT code, 13 runs (2 to 160 atoms): 6 to 303 s each on 16 vCPUs (AMD EPYC, Intel Xeon).", "r²SCAN single point in our DFT code, 9 runs (160 atoms): 550 to 976 s each on 60 vCPUs (AMD EPYC, Intel Xeon).", "r²SCAN single point in our DFT code (160 atoms): 382 s on 32 vCPUs (AMD EPYC).", "HSE06 single point in our DFT code, 2 runs (160 atoms): 187 to 209 s each on 32 vCPUs (AMD EPYC).", "HSE06 single point in our DFT code, 8 runs (160 atoms): 273 to 585 s each on 60 vCPUs (AMD EPYC, Intel Xeon).", "HSE06 single point in our DFT code, 2 runs (2 atoms): 10 to 11 s each on 16 vCPUs (AMD EPYC).", "r²SCAN band edges of a bulk crystal in our DFT code, 4 runs (8 atoms): 7 to 19 s each on 16 vCPUs (AMD EPYC).", "HSE06 band edges of a bulk crystal in our DFT code, 2 runs (8 atoms): 29 to 33 s each on 16 vCPUs (AMD EPYC)."]}